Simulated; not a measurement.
{"formula": "Fe2MnGa", "space_group": "I4mm", "property": "relaxed structure and ground state", "method": {"name": "r²SCAN0", "program": "dft", "in_general": "The crystal is relaxed with density functional theory in a plane-wave PAW code, using r²SCAN0, a hybrid of r²SCAN with a quarter of exact exchange, with spin. DFT starts from a learned potential's guess (PET-MAD or PET-OMat) where that lies near the starting structure, and from the starting structure too where the guess goes far. A few collinear magnetic orders are tried wherever a moment survives, and the relaxation keeps the starting symmetry unless such an order lowers it. All this is at 0 K, for perfectly ordered crystals, without zero-point energy, spin–orbit coupling, a Hubbard U or long-range dispersion forces. Here r²SCAN relaxes each crystal first and searches its magnetic orders. r²SCAN0 then relaxes it again on a coarser k-mesh, and its energy is corrected to the usual mesh by the change that r²SCAN shows between the two. In HSE06, where we tested it, that leaves an error of about 2 meV per atom in an insulator, and up to 20 in a metal. Where both functionals give a crystal no moments and a gap of over 0.15 eV, and r²SCAN shows that the coarser mesh displaces its structure, that is corrected in the same way.", "caveats": ["In a magnetic alloy or element, r²SCAN0 has several states of the d orbitals, and one of lower symmetry may lie below this one. In our tests in HSE06 one did in four of eight such metals, by 0.04 to 0.21 eV per atom. Opposed spins can themselves lower the symmetry and reach such a state, so the difference between the two orders may be off by as much."]}, "notes": ["In a magnetic alloy or element, r²SCAN0 has several states of the d orbitals, and one of lower symmetry may lie below this one. In our tests in HSE06 one did in four of eight such metals, by 0.04 to 0.21 eV per atom. Opposed spins can themselves lower the symmetry and reach such a state, so the difference between the two orders may be off by as much.", "r²SCAN0 began from r²SCAN's result, and ran on a coarser k-mesh. Its energy is corrected to the usual mesh by the change that r²SCAN shows between the two, which in a metal leaves it uncertain by 5 to 20 meV per atom."], "values": {"volume_Å3_per_atom": 14.21, "density_g_per_cm3": 6.9, "formation_energy_eV_per_atom": -0.048, "band_gap_eV": 0.0, "magnetic_order": "antiferromagnetic", "net_spin_moment_μB_per_formula_unit": 0.0, "largest_atomic_spin_moment_μB": 4.2}, "structure": {"cell": {"a": 3.708, "c": 8.269}, "sites": [["Fe", "4b", 0, 0.5, 0], ["Mn", "2a", 0, 0, 0.2502], ["Ga", "2a", 0, 0, 0.7389]], "relaxed_in": "r²SCAN0", "starting_structure": "a calculated one from the Materials Project", "before_relaxation": {"space_group": "Fm-3m", "cell": {"a": 5.693}, "sites": [["Fe", "8c", 0.25, 0.25, 0.25], ["Mn", "4a", 0, 0, 0], ["Ga", "4b", 0.5, 0.5, 0.5]]}}, "notes_on_the_results": {"notes": ["Relaxed Fe₂MnGa: space group I4mm, 4 atoms in the primitive cell, 14.21 Å³ per atom, 6.90 g/cm³", "The crystal began in space group Fm-3m with 4 atoms in the primitive cell, and lost some of that symmetry.", "Neighbours: Fe has 4 Fe at 2.62 Å, 4 Ga (2 at 2.71 and 2 at 2.85 Å) and 4 Mn at 2.78 Å [cuboctahedron]. Mn has 4 Ga at 2.62 Å and 8 Fe at 2.78 Å [cuboctahedron]. Ga has 4 Mn at 2.62 Å and 8 Fe (4 at 2.71 and 4 at 2.85 Å) [cuboctahedron]. The shortest Mn–Mn distance is 3.71 Å and Ga–Ga 3.71 Å.", "Formation energy: −0.048 eV per atom, from ferromagnetic bcc Fe (space group Im-3m), antiferromagnetic δ-Mn (space group Im-3m, not its usual form) and α-Ga (space group Cmce).", "Magnetism: antiferromagnetic, with no net moment. Spins are parallel out to 2.62 Å, and opposed in half of the Fe–Mn pairs at 2.78 Å and in none of the Fe–Fe pairs at 3.71 Å. The spins form (001) layers 2.1 Å apart, two up and two down. The moments within atomic spheres, whose radii are about 0.4 of each atom's shortest bond and so grow with it, are Fe ±3.29, Mn ±4.19, Ga ±0.08 μB. r²SCAN searched the magnetic orders from 25 collinear starts, and its best with opposed spins was then relaxed in r²SCAN0, as were parallel spins. In r²SCAN0 it lies 278 meV per Fe or Mn atom below them, give or take 27 on these k-meshes. In r²SCAN itself, the best order with opposed spins lies 153 meV per Fe or Mn atom below parallel spins.", "r²SCAN had relaxed the crystal to 12.75 Å³ per atom.", "Band gap (r²SCAN0): none, so it is a metal."]}, "run_times": {"this_calculation": ["The learned potential PET-OMat, first guess at the structure, which DFT may not use (4 atoms): 9 s on 4 vCPUs (AMD EPYC).", "r²SCAN single point, 31 runs: from 4 s (4 atoms, 9×9×9 k-mesh, spin-polarised, light settings) to 24 s (8 atoms, 768 k-points, spin-polarised) on 4 vCPUs (AMD EPYC), summing to 4.3 min.", "r²SCAN relaxation, 2 runs (4 atoms, 9×9×9 k-mesh, spin-polarised): 7 s (5 steps) and 14 s (7 steps) on 4 vCPUs (AMD EPYC).", "r²SCAN relaxation, 5 runs (spin-polarised): from 5 s (8 atoms, 384 k-points, 3 steps) to 15 s (8 atoms, 392 k-points, 15 steps) on 16 vCPUs (AMD EPYC), summing to 53 s.", "r²SCAN single point, 4 runs (8 atoms, spin-polarised, light settings): from 9 s to 46 s (both of those: 256 k-points) on 4 vCPUs (AMD EPYC), summing to 82 s.", "r²SCAN0 single point, 4 runs (spin-polarised): from 90 s (4 atoms, 432 k-points) to 15 min (8 atoms, 216 k-points) on 16 vCPUs, summing to 24 min.", "r²SCAN0 relaxation, 3 runs (spin-polarised): from 3.9 min (4 atoms, 432 k-points, 5 steps) to 17 min (8 atoms, 216 k-points, 8 steps) on 16 vCPUs (AMD EPYC), summing to 27 min.", "Together these used 14 vCPU-hours."]}}